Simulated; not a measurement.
{"formula": "CsSbS2", "space_group": "P2_1/c", "property": "the gap's shift by zero-point motion and by warming, and its slope", "method": {"name": "the gap with temperature, starting from the crystal as relaxed in r²SCAN+rVV10", "program": "VASP 6.6.1; our DFT code; the learned potential PET-OMAD; the learned potential PET-MAD", "settings": {"functional": "r2SCAN"}, "run_in": "r²SCAN", "in_general": "Second-order perturbation theory (Allen, Heine and Cardona, non-adiabatic) shifts the ground state's band edges by PBEsol's or r²SCAN's harmonic phonons, corrected for long polar waves. Thermal expansion comes from a learned potential, which relaxes the crystal itself, and its effect from the ground state's method. Anharmonicity, spin–orbit coupling and excitons are omitted. PBE's zero-point shifts mostly lie within 25% of measured ones (Miglio and others, 2020), and slopes are usually too gentle. A run that names no functional takes r²SCAN where the tool allows that for the crystal, and otherwise PBEsol. In our tests on 15 crystals, r²SCAN's zero-point shifts were 40% over measured ones at the median. PBEsol's shifts are ABINIT's or Quantum ESPRESSO 7.5's, with our own pseudopotentials. r²SCAN's are VASP's, from displaced supercells. Our scripts join the sums and work out α, the expansion, supercells' force constants and, outside ABINIT, the longest waves.", "caveats": ["Its expansion is a learned potential's. Such potentials' expansions are typically 10 to 20% off measurement, and they often err on which axis expands more."]}, "values": {"zero-point_shift_of_the_gap_with_r²SCAN's_phonons_in_meV": null, "shift_of_the_gap_at_300_K_from_the_static_crystal's_with_r²SCAN's_phonons_in_meV": null, "change_of_the_gap_with_temperature_near_300_K_with_r²SCAN's_phonons_in_meV/K": null, "change_of_the_gap_with_temperature_near_300_K_at_a_fixed_lattice_with_r²SCAN's_phonons_in_meV/K": -1.217, "zero-point_shift_of_the_gap_at_a_fixed_lattice_with_r²SCAN's_phonons_in_meV": -238, "shift_of_the_gap_at_300_K_at_a_fixed_lattice_with_r²SCAN's_phonons_in_meV": -502, "band_gap_at_300_K_with_r²SCAN's_phonons_in_eV": null, "Fröhlich_coupling_α_of_the_more_strongly_coupled_carrier_with_r²SCAN's_phonons": 4.3}, "structure": {"cell": {"a": 7.539, "b": 9.802, "c": 7.121, "beta": 102.32}, "sites": [["Cs", "4e", 0.1564, 0.0688, 0.2896], ["Sb", "4e", 0.4059, 0.6675, 0.3617], ["S", "4e", 0.1849, 0.7452, 0.547], ["S", "4e", 0.3174, 0.0655, 0.8019]], "relaxed_in": "r²SCAN+rVV10", "starting_structure": "a measured one from the Crystallography Open Database"}, "notes_on_the_results": {"notes": ["The gap with temperature, by the non-adiabatic theory of Allen, Heine and Cardona in VASP, with r²SCAN's electrons and harmonic phonons in the ground state's own cell. Between the ground state's band edges this calculation has a gap of 2.14 eV.", "At a fixed lattice, zero-point motion moves the valence edge (at a point near k = (0.05, 0, 0.34)) by +110 meV and the conduction edge (at a point near k = (0.33, 0, 0)) by −128, and so the gap by −238. At 300 K these are +235, −267 and −502 meV.", "For comparison, the long-range field of polar phonons alone would bind a hole by 85 meV (α = 4.3, with ⟨√m⟩² = 1.3 electron masses), and an electron by 67 meV (α = 3.5, with ⟨√m⟩² = 0.82 electron masses). That is Fröhlich's αħω, with ε∞ = 5.2, ε₀ = 16.6 and a mean polar phonon of 20 meV. The Born charges and ε∞ are by perturbation theory in our DFT code, with r²SCAN.", "The phonons' mean energy is 17 meV. The atoms' root mean square displacements along one axis at 0 and 300 K are, in pm: S 6.6 and 17.8; Sb 4.7 and 15.8; Cs 5.2 and 17.2.", "The thermal expansion is by the quasi-harmonic approximation to first order, in the learned potential PET-OMAD, on a structure that the potential relaxed and DFT didn't. Put on the ground state's own cell, it changes the volume by +0.69% at 0 K and +3.66% at 300 K, by which temperature it has changed a by +3.25%, b by −0.25% and c by +0.33%. In r²SCAN+rVV10 that moves the gap by −11 and −29 meV, with a slope of −0.099 meV/K near 300 K. Such potentials' expansions are typically 10 to 20% off measurement, and they often err on which axis expands more. A check by a second learned potential gave no usable result.", "At a fixed lattice, the gap changes by −1.217 meV/K near 300 K. With the expansion's −11 and −29 meV, its shifts at 0 and 300 K would be −248 and −530 meV, with a slope of −1.316 meV/K, but those totals count as no value.", "The phonons were calculated in one supercell, of 64 atoms and with one wave vector for its electrons, and interpolated to a mesh of 10×8×10, with a correction for longer polar waves. Halving that mesh moves the shifts at 0 and 300 K by 41 and 15 meV, and the slope by 0.11 meV/K. Another valley lies close to the valence edge, and may shift differently. The sum's broadening, of 20 meV, makes the polar phonons' part of the slope a tenth or two too steep. The valence edge's shift was taken 0.06 Å⁻¹ from it, at the nearest point that the sums' meshes hold, which makes it less sure. The conduction edge's shift was taken 0.06 Å⁻¹ from it, at the nearest point that the sums' meshes hold, which makes it less sure. A few long sound waves come out imaginary or next to zero from the interpolation, and the imaginary ones are left out. Spin–orbit coupling is left out, which with Sb can change an edge and its shift."]}, "run_times": {"this_calculation": ["Our DFT code, r²SCAN single point (16 atoms, 36 k-points): 20 s on 4 vCPUs (Intel Xeon).", "Our DFT code, r²SCAN DFPT permittivity and Born charges with their ground state (16 atoms, 36 k-points, further k-points of its own for the field's response): 23 s on 16 vCPUs (Intel Xeon).", "The learned potential PET-OMAD, relaxation, and quasi-harmonic phonons in supercells (16-atom unit cell): 88 s on 16 vCPUs (Intel Xeon).", "Our DFT code, r²SCAN+rVV10 single point, 4 runs (16 atoms, 90 k-points): 12 to 27 s each on 16 vCPUs (Intel Xeon), summing to 80 s.", "Our DFT code, r²SCAN+rVV10 single point with band energies, 6 runs (16 atoms, 20 k-points): from 9 s (bands at 15 k-points) to 23 s (bands at 33 k-points) on 16 vCPUs (Intel Xeon), summing to 89 s.", "Our DFT code, r²SCAN+rVV10 single point with band energies, 2 runs (16 atoms, 20 k-points, bands at 1 k-point): 10 to 12 s each on 4 vCPUs (Intel Xeon).", "The learned potential PET-MAD, relaxation, and quasi-harmonic phonons in supercells (16-atom unit cell): 1.9 min on 16 vCPUs (Intel Xeon)."]}}